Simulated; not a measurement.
{"formula": "C30H28Cu2N6O12", "space_group": "P-1", "property": "band gap", "method": {"name": "HSE06, without phonons or spin–orbit coupling", "program": "dft", "known_error": "In our tests on nine magnetic oxides of copper, HSE06's gap was always wider than the measured one, by 1.4 eV on average."}, "notes": ["Excitations within a partly filled d shell can absorb light far below this gap.", "Coordinates of k are in the reciprocal axes of the conventional cell.", "The remaining notes are on the crystal's structure and ground state.", "r²SCAN binds monovalent Cu in oxides too weakly against divalent Cu and the metal, by about 0.1 eV for each Cu atom in our test against measurement. So it makes Cu₂O unstable against CuO and Cu, though the real one is stable.", "r²SCAN+rVV10 can choose the wrong magnetic order, or give one to a crystal that really has none."], "values": {"band_gap_eV": 3.39, "gap_type": "indirect", "valence_top_at": "zone-boundary point k = (0, 0.5, −0.5)", "conduction_bottom_at": "zone-boundary point k = (0.5, 0, −0.5)", "least_direct_gap_eV": 3.43, "least_direct_gap_at": "zone-boundary point k = (0, 0.5, −0.5)", "sizes_of_the_largest_moments_within_atomic_spheres_μB": {"Cu": 0.72}}, "structure": {"cell": {"a": 6.765, "b": 10.005, "c": 10.983, "alpha": 104.44, "beta": 100.07, "gamma": 98.7}, "sites": [["N", "2i", 0.1326, 0.2196, 0.4625], ["N", "2i", 0.1759, 0.336, 0.8444], ["N", "2i", 0.2602, 0.9018, 0.0218], ["H", "2i", -0.0009, 0.138, 0.8142], ["H", "2i", 0.0274, 0.127, 0.4361], ["H", "2i", 0.1149, 0.5942, 0.3642], ["H", "2i", 0.0634, 0.2932, 0.4306], ["H", "2i", 0.1481, 0.406, 0.2019], ["H", "2i", 0.199, 0.8444, 0.7136], ["H", "2i", 0.2594, 0.7196, 0.3369], ["H", "2i", 0.2635, 0.9793, 0.3953], ["H", "2i", 0.3025, 0.8675, 0.1002], ["H", "2i", 0.3385, 0.5937, 0.1236], ["H", "2i", 0.3429, 0.538, 0.8896], ["H", "2i", 0.3235, 0.0397, 0.9169], ["H", "2i", 0.3908, 0.4186, 0.4152], ["H", "2i", 0.4141, 0.1126, 0.0858], ["Cu", "2i", 0.1825, 0.2823, 0.6582], ["C", "2i", 0.0521, 0.2622, 0.0122], ["C", "2i", 0.068, 0.2387, 0.8849], ["C", "2i", 0.0698, 0.8493, 0.9473], ["C", "2i", 0.1557, 0.3892, 0.1017], ["C", "2i", 0.2447, 0.5737, 0.6556], ["C", "2i", 0.2593, 0.4918, 0.0582], ["C", "2i", 0.2637, 0.4617, 0.9284], ["C", "2i", 0.3081, 0.2011, 0.4111], ["C", "2i", 0.3354, 0.8311, 0.677], ["C", "2i", 0.36, 0.0693, 0.3821], ["C", "2i", 0.3887, 0.6998, 0.6492], ["C", "2i", 0.4019, 0.0864, 0.6859], ["C", "2i", 0.3961, 0.0184, 0.005], ["C", "2i", 0.4318, 0.3161, 0.3934], ["C", "2i", 0.461, 0.9461, 0.6614], ["O", "2i", -0.0011, 0.8865, 0.8531], ["O", "2i", 0.0596, 0.5778, 0.6521], ["O", "2i", 0.152, 0.6965, 0.3813], ["O", "2i", 0.2099, 0.0855, 0.6549], ["O", "2i", 0.3252, 0.4679, 0.6627], ["O", "2i", 0.4616, 0.8037, 0.2674]], "relaxed_in": "r²SCAN+rVV10", "starting_structure": "a measured one from the Crystallography Open Database"}, "ground_state": {"method": "r²SCAN+rVV10", "program": "dft", "energy_above_hull_meV_per_atom": 185, "band_gap_eV": 1.59, "magnetic_order": "antiferromagnetic"}, "run_times": {"this_property": ["HSE06 single point with band energies (78 atoms, 12 k-points, bands at 6 k-points, spin-polarised): 93 s on 32 vCPUs (AMD EPYC)."]}}